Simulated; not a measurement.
{"formula": "CaTm2S4", "space_group": "Pnma", "property": "elastic stiffness", "method": {"name": "r²SCAN, from the stresses under strains of about 1% with the atoms relaxed, at 0 K", "program": "our DFT code", "known_error": "In our tests of r²SCAN on semiconductors and insulators without moments, the bulk modulus was typically 6% from the measured one (167 crystals), and the shear modulus 4%, mostly too high (57)."}, "notes": ["The constants are the independent ones, in Voigt's notation, with x along a and y in the plane of a and b.", "The first three moduli are a polycrystal's, as Hill's means of Reuss's and Voigt's bounds, and they give the sound speeds and the Debye temperature. The hydrostatic bulk modulus is a single crystal's, in the limit of zero pressure. The minimum conductivity is Cahill's estimate of what vibrations alone would carry in the same solid fully disordered, at high temperature, and isn't the crystal's.", "An elastically stable crystal can still have unstable vibrations.", "With 4f held in the core, any softening from those electrons' order or their response to a strain is left out. In our tests on 19 such crystals of trivalent lanthanides, eight of them elements, the bulk modulus was typically 4% from the measured one.", "The remaining notes are on the crystal's structure and ground state.", "Tm is calculated as trivalent, with its 4f electrons held in the core, so their moment and levels are left out. Its PAW file is pslibrary's, regenerated with an added f projector that was set by agreement with VASP.", "Tm's empty 4f level may really lie below the conduction band, and narrow the gap.", "The gap in r²SCAN is typically 20 to 30% too narrow, by our tests."], "structure": {"cell": {"a": 12.822, "b": 3.846, "c": 12.989}, "sites": [["Ca", "4c", 0.1308, 0.25, 0.0833], ["Tm", "4c", 0.3528, 0.25, 0.2977], ["Tm", "4c", 0.393, 0.25, 0.9172], ["S", "4c", 0.0308, 0.25, 0.8815], ["S", "4c", 0.242, 0.25, 0.4737], ["S", "4c", 0.2827, 0.25, 0.7384], ["S", "4c", 0.4662, 0.25, 0.118]], "relaxed_in": "r²SCAN", "starting_structure": "a calculated one from the Materials Project"}, "values": {"bulk_modulus_GPa": 70.9, "shear_modulus_GPa": 37.2, "young_modulus_GPa": 94.9, "poisson_ratio": 0.28, "elastically_stable": true, "elastic_constants_GPa": {"C11": 116, "C12": 41.3, "C13": 52.5, "C22": 153, "C23": 34.4, "C33": 115, "C44": 23.7, "C55": 37.9, "C66": 46.9}, "density_g_per_cm3": 5.25, "hydrostatic_bulk_modulus_GPa": 70.7, "bulk_modulus_bounds_GPa": [70.7, 71.1], "shear_modulus_bounds_GPa": [35.6, 38.7], "universal_anisotropy_index": 0.45, "bulk_over_shear_modulus": 1.91, "young_moduli_along_x_y_z_GPa": [87.0, 135, 89.8], "linear_compressibilities_along_x_y_z_per_TPa": [4.81, 4.06, 5.27], "longitudinal_sound_speed_km_per_s": 4.79, "transverse_sound_speed_km_per_s": 2.66, "mean_sound_speed_km_per_s": 2.96, "debye_temperature_K": 311, "minimum_lattice_thermal_conductivity_W_per_m_K": 0.7}, "measured": ["Measured: density 5.25 g/cm³ (orthorhombic)."], "ground_state": {"method": "r²SCAN", "program": "our DFT code", "energy_above_hull_meV_per_atom": 0, "magnetic_order_without_4f_moments": "none"}, "run_times": {"this_property": ["Our DFT code, r²SCAN relaxation in a fixed cell for the elastic constants, 7 runs (28 atoms, 32 k-points): from 21 s (3 steps) to 42 s (5 steps) on 16 vCPUs (AMD EPYC), summing to 3.5 min."]}}